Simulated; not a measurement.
{"formula": "Ba2Ca(BO3)2", "space_group": "C2/m", "property": "point defect", "of": {"defect": "F on O's site", "site": ["O", "4i", 0.2771, 0, 0.1763]}, "method": {"name": "HSE06 supercell at one k-point, with the atoms held where r²SCAN left them after a search in PBEsol, and corrected for its size", "program": "VASP 6.6.1, with our DFT code for the band gap and the permittivities, and pydefect 0.10.1 for the correction", "known_error": "Twenty donors' levels were 0.13 eV from measured ones on average, but the eight deeper than 0.1 eV were 0.3 off and the worst 1.2."}, "notes": ["Charges from +1 to −1 were calculated, in a supercell of 66 atoms whose images lie 9.7 Å apart. There, at one mean-value k-point, away from Γ, VASP relaxed twelve defect structures with PBEsol, and then, with r²SCAN, the best at each charge that the defect held. A relaxation stops, often at its first step in the second functional, once it is predicted to gain under 4 meV more in the first or 8 meV in the second, and that gain is counted. One that runs out of steps may have up to 50 meV left. The size correction (after Kumagai and Oba) uses a static permittivity of 10.9 to 13.0 by axis. Of two sites it is on the one that is lowest at a charge of +1, by 0.09 eV in PBEsol. Its other charges were started only there, and on another site its levels may differ.", "Only the nearest neighbours are listed, so longer bonds may be left out.", "The remaining notes are on the crystal's structure and ground state.", "The gap in r²SCAN is typically 20 to 30% too narrow, by our tests."], "caution": "Some of these results are doubtful; see the notes after them.", "values": {"host_band_gap_eV": 5.9, "stable_charges": [1, -1], "transition_levels": [{"charges": "+1/-1", "above_valence_band_eV": 4.42, "below_conduction_band_eV": 1.48}]}, "structure": {"cell": {"a": 9.674, "b": 5.446, "c": 6.64, "beta": 119.52}, "sites": [["Ba", "4i", 0.2115, 0, 0.6843], ["Ca", "2a", 0, 0, 0], ["B", "4i", 0.4371, 0, 0.2449], ["O", "4i", 0.2771, 0, 0.1763], ["O", "8j", 0.0176, 0.2805, 0.2733]], "relaxed_in": "r²SCAN", "starting_structure": "a measured one from the Crystallography Open Database"}, "ground_state": {"method": "r²SCAN", "program": "our DFT code", "energy_above_hull_meV_per_atom": 0, "magnetic_order": "none"}, "notes_on_the_results": {"notes": ["VASP then ran HSE06 on three of the defect's structures and on the perfect cell, with the atoms held. Those are the states that were stable in r²SCAN or might become so, and the hybrid hasn't tested any other charge. The valence-band top is the perfect cell's highest level, moved by r²SCAN's step from its k-point to the true top, and the gap of 5.9 eV is HSE06's by our DFT code.", "As the Fermi level rises through the gap, the defect's charge goes from +1 to −1. (+1/−1) lies 4.42 eV above the valence-band top and 1.48 eV below the conduction-band bottom. It takes more than one electron at once (negative U), and there the charge 0 lies 0.62 eV higher.", "Counting from the valence-band top, the study from r²SCAN's energies, in the same gap, has (+1/−1) at 4.36 eV.", "At a charge of +1, it has 1 B at 1.49 Å, where O had 1 B at 1.38 Å. At a charge of −1, it has 1 Ca at 2.18 Å, 1 B at 2.41 Å and 3 Ba at 2.83 Å, where O had 1 B at 1.38 Å, 1 Ca at 2.34 Å and 3 Ba at 2.86 to 3.01 Å, and lies 0.4 Å off the site, and one B atom has moved 0.9 Å away from the defect's site.", "HSE06 often makes so wide a gap too narrow, by a few tenths of an eV or, in the widest, by over 2 eV, so levels may lie further from one edge or both than is given, and one just inside the true gap may be missed."]}, "run_times": {"this_property": ["Our DFT code, r²SCAN single point (11 atoms, 60 k-points): 13 s on 4 vCPUs (AMD EPYC).", "Our DFT code, HSE06 single point (11 atoms, 36 k-points): 19 s on 16 vCPUs (AMD EPYC).", "Our DFT code, r²SCAN single point with band energies (11 atoms, 135 k-points, bands at 4 k-points): 17 s on 4 vCPUs (AMD EPYC).", "Our DFT code, r²SCAN DFPT Γ-point phonons, permittivity and Born charges with their ground state (11 atoms, 60 k-points, further k-points of its own for the field's response): 18 s on 16 vCPUs (AMD EPYC).", "pydefect, finite-size charge corrections, 13 runs: 2 to 3 s each on 4 vCPUs, summing to 31 s.", "Its runs, timed or not, include those on the perfect crystal, and the semilocal search for the defect's structures."]}}